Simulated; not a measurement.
{"formula": "Ti2Ni2GaSb", "space_group": "I-42d", "property": "quasiparticle band gap", "method": {"name": "G₀W₀ from r²SCAN with the DFT code's correction for the incomplete basis, without phonons or spin–orbit coupling, but for the values that name the coupling", "program": "The DFT code, with the basis correction from", "known_error": "In our tests on 9 compounds of Fe, Co or Ni, G₀W₀ from r²SCAN with the basis correction and the self-energy's diagonal alone missed 9 measured band gaps by 0.3 eV on average (by 35% in the median) and by 0.4 at worst, and was too wide in 8 and too narrow in 1. Spin–orbit coupling was included in 7 of those tests."}, "notes": ["If the gap lies between d levels of Ni, it is among the least sure in GW, and can change by over 0.5 eV with the functional that GW starts from.", "For the gap with spin–orbit coupling, each band edge is moved as the coupling moves it in r²SCAN.", "Coordinates of k are in the reciprocal axes of the conventional cell."], "structure": {"cell": {"a": 5.783, "c": 11.537}, "sites": [["Ti", "8c", 0, 0, 0.2422], ["Ni", "8d", 0.2453, 0.25, 0.125], ["Ga", "4a", 0, 0, 0], ["Sb", "4b", 0, 0, 0.5]], "relaxed_in": "r²SCAN", "starting_structure": "a calculated one from the Open Quantum Materials Database"}, "values": {"band_gap_eV": 0.7, "gap_type": "direct, or nearly so", "valence_top_at": "Γ", "conduction_bottom_at": "Γ", "least_direct_gap_eV": 0.7, "numerical_error_eV": 0.25, "quasiparticle_weight_at_valence_top": 0.71, "quasiparticle_weight_at_conduction_bottom": 0.69, "gap_between_the_same_states_in_r²SCAN_eV": 0.63, "gap_between_the_same_states_with_bare_exchange_eV": 2.4, "band_gap_with_spin_orbit_eV": 0.69, "least_direct_gap_with_spin_orbit_eV": 0.69}, "ground_state": {"method": "r²SCAN", "program": "dft", "energy_above_hull_meV_per_atom": 0, "band_gap_eV": 0.63, "band_gap_with_spin_orbit_eV": 0.62, "magnetic_order": "none"}, "notes_on_the_results": {"notes": ["Other k-points, in another valley or along a flat band, lie so near an edge in energy that whether the gap is direct is too close to tell. Taken at face value, the valence band is 0.02 eV lower at a point near k = (0.2, 0.2, 0) than at Γ, and the conduction band is 0.03 eV higher at the zone-boundary point k = (0, 0, 1) than at Γ.", "On 64 k-points, with the screening and the empty bands cut off at 100 eV, G₀W₀'s gap is an unconverged 0.89 eV between the final edge states. Extrapolating the mesh, from 32 and 64 points, changes that by 0.00 eV. The DFT code's own correction for the incomplete basis, taken from two further runs on that finer mesh, one without it and one with it and with the program's own choice of bands and screening cutoff, changes it by −0.20 eV. The numerical error is about ±0.25 eV, mostly from the basis. The basis's share of that error isn't measured for this crystal, but is taken as 40% of the correction, and at least 0.25 eV.", "The compact d levels of Ni and Ti converge very slowly with the basis in GW, so where they form a band edge, the gap rests on the DFT code's correction for that basis, and may be off by a few tenths of an eV. Its accuracy isn't established for Ti, where the error may be larger.", "Spin–orbit coupling changes r²SCAN's gap by under 0.02 eV.", "As is usual, this G₀W₀ takes only the self-energy's diagonal, and linearises the quasiparticle equation. The weights Z are from the runs without the basis correction.", "The DFT code gives the quasiparticle levels and their correction for the basis, and our own scripts extrapolate them in k-points and interpolate them onto a denser mesh of k-points."]}, "run_times": {"this_property": ["G₀W₀@r²SCAN quasiparticle energies with their ground state (12 atoms, 32 k-points, 526 bands, 100 eV screening cutoff): 59 s on 4 vCPUs (Intel Xeon).", "G₀W₀@r²SCAN quasiparticle energies with their ground state (12 atoms, 4×4×4 k-mesh, 526 bands, 100 eV screening cutoff): 69 s on 16 vCPUs (Intel Xeon).", "r²SCAN single point with band energies (12 atoms, 147 k-points, bands at 10 k-points): 15 s on 4 vCPUs (Intel Xeon).", "G₀W₀@r²SCAN quasiparticle energies without the basis correction, with their ground state (12 atoms, 4×4×4 k-mesh, 526 bands, 100 eV screening cutoff): 2.3 min on 16 vCPUs (Intel Xeon).", "G₀W₀@r²SCAN quasiparticle energies with the basis correction, with their ground state (12 atoms, 4×4×4 k-mesh, 376 bands, 100 eV screening cutoff): 2.7 min on 16 vCPUs (Intel Xeon).", "r²SCAN+SOC single point with band energies (12 atoms, 75 k-points, with a search for the band edges over many further k-points): 12 s on 16 vCPUs (AMD EPYC).", "Together these used 1.8 vCPU-hours."]}}